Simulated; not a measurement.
{"formula": "CeMoO4Cl", "space_group": "Pc", "property": "relaxed structure and ground state", "method": {"name": "RPBE", "program": "dft", "in_general": "The crystal is relaxed with density functional theory in a plane-wave PAW code, using RPBE, a GGA functional, with spin. DFT starts from a learned potential's guess (PET-MAD or PET-OMat) where that lies near the starting structure, and from the starting structure too where the guess goes far. A few collinear magnetic orders are tried wherever a moment survives, and the relaxation keeps the starting symmetry unless such an order lowers it. All this is at 0 K, for perfectly ordered crystals, without zero-point energy, spin–orbit coupling, a Hubbard U or long-range dispersion forces."}, "notes": ["Ce's 4f electrons are in the valence. Functionals often place such levels poorly, and we haven't tested RPBE on them."], "values": {"volume_Å3_per_atom": 17.03, "density_g_per_cm3": 4.67, "formation_energy_eV_per_atom": -2.351, "band_gap_eV": 0.24, "least_direct_gap_eV": 0.24, "magnetic_order": "ferromagnetic", "net_spin_moment_μB_per_formula_unit": 1.0, "largest_atomic_spin_moment_μB": 0.91}, "structure": {"cell": {"a": 9.88, "b": 6.036, "c": 7.994, "beta": 90.15}, "sites": [["Ce", "2a", 0, 0.054, 0], ["Ce", "2a", 0.4328, 0.4457, 0.2478], ["Mo", "2a", 0.5693, 0.005, 0.0321], ["Mo", "2a", 0.8625, 0.4922, 0.7826], ["O", "2a", 0.4847, 0.2665, 0.5288], ["O", "2a", 0.4899, 0.2601, 0.96], ["O", "2a", 0.5523, 0.0752, 0.2495], ["O", "2a", 0.6872, 0.5031, 0.2479], ["O", "2a", 0.7446, 0.0083, 0.5003], ["O", "2a", 0.8786, 0.4229, 0.0003], ["O", "2a", 0.9423, 0.2343, 0.2812], ["O", "2a", 0.9475, 0.2398, 0.712], ["Cl", "2a", 0.2099, 0.4782, 0.9951], ["Cl", "2a", 0.2219, 0.017, 0.2501]], "relaxed_in": "RPBE", "starting_structure": "a measured one from the Crystallography Open Database", "before_relaxation": {"space_group": "Pc", "cell": {"a": 9.551, "b": 5.793, "c": 7.95, "beta": 90.01}, "sites": [["Ce", "2a", 0, 0.0497, 0], ["Ce", "2a", 0.414, 0.4504, 0.2494], ["Mo", "2a", 0.5642, 0.002, 0.0349], ["Mo", "2a", 0.8492, 0.4941, 0.7833], ["O", "2a", 0.4694, 0.2714, 0.5238], ["O", "2a", 0.4751, 0.2634, 0.9682], ["O", "2a", 0.5465, 0.0702, 0.2514], ["O", "2a", 0.6711, 0.4984, 0.2404], ["O", "2a", 0.7446, 0.0269, 0.5009], ["O", "2a", 0.8568, 0.4391, 0.0015], ["O", "2a", 0.9351, 0.2304, 0.2746], ["O", "2a", 0.9403, 0.239, 0.7199], ["Cl", "2a", 0.1822, 0.4896, 0.9986], ["Cl", "2a", 0.2301, 0.0092, 0.2474]]}}, "measured": ["Measured at 297 K: a = 9.551 Å, b = 5.793 Å, c = 7.950 Å and β = 90.01° (Jiao et al., Dalton Transactions, 2023; COD 7714750). The relaxed volume is 8.4% larger. In the measured cell, the relaxed fractional coordinates put every atom within 0.19 Å of its measured place."], "notes_on_the_results": {"notes": ["Relaxed CeMoO₄Cl: space group Pc, 28 atoms in the primitive cell, 17.03 Å³ per atom, 4.67 g/cm³", "Neighbours: Ce1 and Ce2 have 6 O at 2.51 to 2.62 Å and 3 Cl at 2.97 to 3.32 Å. Mo1 and Mo2 have 5 O (4 at 1.75 to 1.84 and 1 at 2.32 Å) [distorted MoO₅ trigonal bipyramid]. O1, O2, O7 and O8 have 1 Mo at 1.82 to 1.84 Å and 2 Ce at 2.51 to 2.62 Å. O3 and O6 have 2 Mo (1 at 1.80 and 1 at 2.32 Å) and 1 Ce at 2.53 Å. O4 and O5 have 1 Mo at 1.75 Å and 1 Ce at 2.54 to 2.55 Å. Cl1 and Cl2 have 3 Ce at 2.97 to 3.32 Å. The shortest Ce–Mo distance is 3.44 Å and Mo–Mo 4.00 Å.", "DFT ends in this structure both from the starting structure and from a learned potential's guess.", "Formation energy: −2.351 eV per atom, from fcc Ce (space group Fm-3m), bcc Mo (space group Im-3m), O₂ molecules and Cl₂ molecules.", "Magnetism: undecided, since the lowest states are too close to rank with confidence. One has opposed spins and no net moment, and the results here are for another, which is ferromagnetic, with a net moment of 1.00 μB per formula unit (μ₀M = 0.098 T). The moments within atomic spheres, whose radii are about 0.4 of each atom's shortest bond and so grow with it, are Ce1 0.91, Ce2 0.91 μB.", "This is the lowest state found from 19 collinear starts. On the structure relaxed from parallel spins, rougher runs with fewer k-points give the states these energies in meV per Ce, by the share of pairs that are opposed: none of Ce1–Ce1 at 4.07 Å, none of Ce2–Ce2 at 4.07 Å, all of Ce1–Ce2 at 5.29 Å and none at 6.40 Å, −0.5; none of Ce1–Ce1 at 4.07 Å, all of Ce2–Ce2 at 4.07 Å, all of Ce1–Ce2 at 5.29 Å and all at 6.40 Å, 0.0; parallel, 0; all of Ce1–Ce1 at 4.07 Å, none of Ce2–Ce2 at 4.07 Å, all of Ce1–Ce2 at 5.29 Å and none at 6.40 Å, +0.4. With each relaxed and with the full k-points, the best other state lies 0.2 meV per Ce higher. In the rougher runs, an opposed order at +1.7 meV per Ce has a gap in RPBE that is 0.08 eV wider than parallel spins'. The list leaves out further states, from 0.0 up.", "Band gap (RPBE): 0.24 eV, direct, at the zone-boundary point k = (0.5, 0.5, 0). Both edges belong to the majority spin. The valence bands are as high at the zone-boundary point k = (0.5, 0, 0), to within 0.01 eV. Here k is in the reciprocal axes of the conventional cell."]}, "run_times": {"this_calculation": ["The learned potential PET-MAD, first guess at the structure, which DFT may not use (28 atoms): 16 s on 4 vCPUs (AMD EPYC).", "RPBE single point, 5 runs (28 atoms, 24 k-points): from 24 s (light settings) to 4.7 min (spin-polarised) on 4 vCPUs, summing to 16 min.", "RPBE single point, 23 runs (spin-polarised): from 51 s (56 atoms, 12 k-points, light settings) to 12 min (28 atoms, 72 k-points) on 16 vCPUs, summing to 1.7 h.", "RPBE relaxation, 4 runs (28 atoms, spin-polarised): from 7.7 min (72 k-points, 9 steps) to 36 min (90 k-points, 27 steps) on 16 vCPUs, summing to 78 min.", "RPBE relaxation, 2 runs (spin-polarised): 12 min (28 atoms, 72 k-points, 8 steps) and 62 min (56 atoms, 36 k-points, 9 steps) on 32 vCPUs.", "RPBE relaxation, with its SCF unconverged, 3 runs (spin-polarised): from 1.8 min (28 atoms, 48 k-points) to 13 min (56 atoms, 36 k-points) on 16 vCPUs (AMD EPYC), summing to 19 min.", "RPBE single point with band energies, 2 runs (28 atoms, 72 k-points, spin-polarised): 2.1 min (bands at 10 k-points) and 3.4 min (bands at 97 k-points) on 16 vCPUs (AMD EPYC).", "Together these used 95 vCPU-hours."]}}